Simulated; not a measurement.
{"material": "amorphous SiO₂/largely crystalline HfO₂ with an oxide layer of 50% Mg and 50% Tm, at 3.6×10¹⁴ cations/cm²", "family": "thinner and thicker dipole layers between amorphous silica and largely crystalline hafnia", "design": {"dopant": "Mg", "codopant": "Tm", "share": 50, "cations": 4}, "added_cations_1e14_per_cm2": {"Mg": 1.81, "Tm": 1.81}, "method": "Learned potentials made this structure. NEP89 quenched the two films, and PET-MAD relaxed them, and then, with every mass set to 25 u, melted the middle of the stack at 5000 K, held it at 3200 K for 4.5 ps, cooled it to 1400 K in 9 ps and then to 100 K, and relaxed it. r²SCAN in our DFT code at 500 eV (PAW, Γ point, dipole correction) then relaxed it for up to 12 steps, towards 0.12 eV/Å. Atoms tagged 0 stayed where the potentials put them, and those tagged 2 moved as one body. The undoped stacks' and crystalline oxides' values were calculated beforehand in our DFT code, with the same PAW files. A threshold shift is the vacuum step of a blank, which is the same stack with a layer of HfO₂, less this stack's. The learned potential is poor for open 4f shells, so it melted Lu in place of Tm, and only the DFT relaxation tells the two apart. There Tm is trivalent, with its 4f electrons held in the core, so their levels are left out of the gap. The blank's layer has as many cations as this one. What HSE06 adds to the blank is taken from a blank with eight. No cell was tested for whether bonds still join the silica to the hafnia.", "check_against_measurements": "At this dose the method failed its check. With La, Al and Y, mean shifts from the blank were 0.165 V off, where predicting no shift gives 0.166, though the three came out in the measured order. From the stack with no layer, which wasn't the check's zero, they were 0.05 V off. The measured values were interpolated or scaled from other doses, and the other elements and quantities are unchecked at this one. Measured with Mg alone, in other stacks: −0.2 V (Ritzenthaler et al., ICICDT 2015) and −0.5 V (Sato et al., VLSI Symposium 2008), both at unknown doses. No measured shift was compared for Tm.", "limits": "There is no silicon channel, gate metal or fixed charge, and the layer was put at the interface by hand. The potentials have no explicit long-range electrostatics. PET-MAD's energies favour large dipoles more than r²SCAN's do, so it probably exaggerates differences between layers. The slab's free faces can set its gap. The melt's height is fixed by an assumed volume for each oxide, which the added thickness mostly repeats.", "note": "This is one small glass. Its step scatters from glass to glass by 0.6 to 1.2 V, depending on the layer, so only the mean of many is a prediction. A state's shares are as our DFT code divides it among the atoms, and another division would give other shares.", "caution": "Some of these results are doubtful; see the notes after them.", "zero_of_the_shifts": "The blank only adds HfO₂ to HfO₂, which should shift nothing, yet its vacuum step lies 0.21 ± 0.05 V from that of the stack with no layer, for an unknown cause. So the zero of these shifts is unsure by about that much, and those from the blank were mostly more negative than the measured ones.", "threshold_shift_of_all_cells_V": {"mean": -0.26, "standard_error": 0.084, "cells": 127, "mean_from_the_stack_with_no_layer": -0.047}, "r2SCAN": {"vacuum_step_hafnia_less_silica_eV": -1.614, "slab_gap_eV": 4.247, "highest_filled_state_shares": {"O": 0.94, "Si": 0.0, "Hf": 0.05, "Tm": 0.0, "Mg": 0.0}, "lowest_empty_state_shares": {"O": 0.39, "Si": 0.0, "Hf": 0.61, "Tm": 0.0, "Mg": 0.0}, "threshold_shift_V": 0.554, "largest_force_left_eV_per_angstrom": 0.07, "dopants": {"Mg": {"effective_coordination_number": 4.13, "oxygen_bond_angstrom": 2.047, "share_of_its_oxygens_on_Si": 0.44, "share_of_its_oxygens_on_Hf": 0.67}, "Tm": {"effective_coordination_number": 4.33, "oxygen_bond_angstrom": 2.177, "share_of_its_oxygens_on_Si": 0.56, "share_of_its_oxygens_on_Hf": 0.44}}, "Si_O_Si_bridges": 44, "oxygens_on_one_Si": 8, "O_O_bonds": 0}, "structure_from_the_learned_potentials": {"cell_angstrom": [10.5, 10.5, 28.0], "elements": "O O Si O O O O Si Si O O Si O O O Si O O Si Si Si O O Si O O O Si O O Si Si O O O O O Si Si O O O Si Si O O Si O O Si O O O O O O O O O Si O Si Si O O O O Si Si O O Si Hf O O O Hf Hf O O O Hf O Hf O Hf Hf O O Hf Hf O O O O Hf O O O O Hf Hf O Hf Hf O O O O O O O O O Hf Hf Hf Hf O O O O O Hf O O Hf O O O O Hf O O O Hf Hf O O O Hf O O O Tm O Tm O Mg O O Mg O", "tags": "100010111010110001101101111100110011101101010001000101011110010100001000112212121111212222222122211212122112112211121222122111111112122211221221111111111", "positions_angstrom": [[9.088, 1.514, 15.049], [0.514, 7.755, 8.158], [7.578, 5.099, 6.197], [5.448, 2.96, 7.551], [9.908, 10.275, 11.118], [6.96, 9.418, 5.98], [8.009, 9.458, 15.209], [8.464, 3.488, 11.455], [2.586, 0.561, 9.575], [1.35, 4.02, 5.612], [3.106, 9.353, 14.913], [0.034, 3.964, 6.597], [1.229, 1.377, 9.87], [4.738, 9.525, 12.369], [3.249, 5.728, 5.843], [6.077, 6.374, 8.451], [7.47, 6.648, 5.623], [9.785, 6.165, 9.782], [10.156, 1.123, 10.208], [3.808, 7.034, 6.607], [5.868, 4.537, 10.663], [9.596, 2.509, 10.804], [5.039, 7.69, 5.778], [6.985, 9.407, 13.938], [8.996, 7.668, 11.72], [7.662, 9.293, 10.117], [6.099, 0.743, 10.992], [8.686, 9.216, 11.359], [6.71, 7.757, 7.884], [0.316, 5.029, 7.788], [6.334, 10.15, 9.759], [3.938, 9.033, 11.051], [4.504, 6.445, 7.981], [2.979, 3.756, 7.684], [7.295, 3.806, 10.373], [2.963, 10.339, 10.963], [0.81, 6.604, 11.919], [4.164, 3.02, 8.508], [9.81, 6.312, 11.386], [6.363, 2.644, 15.659], [4.05, 3.232, 5.36], [1.932, 6.052, 9.638], [5.555, 2.891, 5.945], [9.295, 0.026, 15.539], [9.461, 0.794, 8.791], [3.743, 1.508, 8.916], [9.966, 0.881, 7.261], [5.026, 9.146, 9.815], [0.534, 10.145, 6.949], [2.902, 4.169, 6.093], [2.411, 9.718, 8.688], [6.052, 6.059, 10.032], [6.595, 4.036, 5.433], [4.361, 1.761, 12.894], [0.008, 2.388, 6.985], [6.059, 0.262, 13.928], [7.924, 9.686, 12.682], [2.789, 4.945, 11.968], [3.256, 7.59, 11.287], [0.559, 6.25, 8.799], [9.084, 4.483, 6.031], [5.339, 0.581, 12.44], [1.488, 8.949, 7.602], [4.654, 3.793, 9.857], [8.576, 0.774, 6.451], [6.12, 1.372, 5.77], [6.996, 5.216, 7.732], [7.029, 0.372, 6.706], [2.264, 6.249, 11.237], [2.605, 8.134, 6.717], [6.599, 0.377, 8.33], [6.583, 7.89, 6.259], [2.142, 2.412, 16.785], [3.097, 9.264, 18.832], [6.653, 5.62, 22.632], [1.734, 0.372, 20.826], [4.339, 3.976, 18.548], [2.845, 9.119, 21.108], [8.204, 3.91, 17.023], [9.511, 3.87, 20.627], [2.61, 2.438, 14.837], [4.27, 7.737, 15.156], [8.651, 0.178, 17.111], [9.683, 3.999, 18.462], [4.21, 2.122, 22.596], [1.932, 9.505, 16.778], [0.258, 0.369, 22.213], [4.264, 0.373, 20.632], [9.459, 2.122, 22.587], [2.848, 2.122, 21.117], [8.095, 5.619, 21.104], [9.458, 5.625, 22.583], [6.654, 9.115, 22.632], [5.585, 5.547, 18.094], [1.402, 2.12, 22.64], [5.509, 0.366, 22.217], [4.261, 3.869, 20.633], [8.403, 9.105, 19.035], [3.397, 3.912, 16.897], [6.98, 3.868, 20.825], [4.286, 7.361, 18.441], [5.508, 7.367, 22.21], [5.624, 8.982, 18.812], [5.509, 3.868, 22.218], [8.097, 2.119, 21.11], [3.232, 5.684, 19.071], [0.392, 8.833, 18.145], [1.731, 3.87, 20.827], [8.274, 5.628, 18.956], [8.375, 7.375, 17.036], [9.508, 7.369, 20.621], [6.981, 0.368, 20.823], [9.138, 4.946, 11.97], [6.126, 8.036, 14.034], [7.161, 1.956, 17.266], [0.256, 3.87, 22.216], [7.091, 9.041, 17.435], [2.845, 5.622, 21.11], [1.4, 5.622, 22.634], [9.512, 0.374, 20.625], [7.248, 5.389, 14.981], [4.259, 7.367, 20.626], [6.653, 2.116, 22.636], [4.479, 0.401, 18.5], [8.705, 2.043, 18.91], [0.412, 3.238, 17.174], [9.954, 0.166, 18.639], [0.313, 5.668, 18.386], [0.23, 9.818, 15.553], [4.24, 5.96, 14.344], [3.146, 2.124, 18.939], [0.256, 7.369, 22.208], [5.702, 2.318, 18.546], [1.728, 7.37, 20.816], [4.211, 9.118, 22.582], [8.095, 9.119, 21.102], [7.207, 5.732, 16.933], [3.056, 7.637, 16.829], [6.979, 7.369, 20.815], [1.402, 9.117, 22.632], [9.737, 7.23, 18.569], [9.46, 9.12, 22.578], [4.209, 5.622, 22.588], [5.714, 7.62, 16.657], [3.744, 3.905, 13.458], [3.382, 0.564, 16.76], [8.021, 3.336, 14.661], [6.052, 0.233, 17.082], [6.11, 6.053, 13.559], [7.829, 2.807, 12.723], [5.588, 4.685, 12.249], [3.737, 0.797, 14.677], [1.058, 0.729, 17.695]]}, "structure_after_r2SCAN": {"cell_angstrom": [10.5, 10.5, 28.0], "elements": "O O Si O O O O Si Si O O Si O O O Si O O Si Si Si O O Si O O O Si O O Si Si O O O O O Si Si O O O Si Si O O Si O O Si O O O O O O O O O Si O Si Si O O O O Si Si O O Si Hf O O O Hf Hf O O O Hf O Hf O Hf Hf O O Hf Hf O O O O Hf O O O O Hf Hf O Hf Hf O O O O O O O O O Hf Hf Hf Hf O O O O O Hf O O Hf O O O O Hf O O O Hf Hf O O O Hf O O O Tm O Tm O Mg O O Mg O", "tags": "100010111010110001101101111100110011101101010001000101011110010100001000112212121111212222222122211212122112112211121222122111111112122211221221111111111", "positions_angstrom": [[9.668, 1.767, 14.964], [0.514, 7.755, 8.158], [7.578, 5.099, 6.197], [5.448, 2.96, 7.551], [10.062, 10.18, 11.01], [6.96, 9.418, 5.98], [8.397, 9.805, 15.247], [8.491, 3.46, 11.495], [2.597, 0.562, 9.575], [1.35, 4.02, 5.612], [3.505, 9.577, 15.031], [0.034, 3.964, 6.597], [1.251, 1.407, 9.836], [4.824, 9.622, 12.422], [3.249, 5.728, 5.843], [6.077, 6.374, 8.451], [7.47, 6.648, 5.623], [9.794, 6.156, 9.797], [10.197, 1.098, 10.192], [3.808, 7.034, 6.607], [5.915, 4.56, 10.67], [9.596, 2.439, 10.856], [5.039, 7.69, 5.778], [7.337, 9.632, 14.003], [8.978, 7.645, 11.741], [7.711, 9.306, 10.149], [6.214, 0.788, 11.0], [8.788, 9.214, 11.343], [6.71, 7.757, 7.884], [0.316, 5.029, 7.788], [6.392, 10.174, 9.78], [3.995, 9.122, 11.114], [4.504, 6.445, 7.981], [2.979, 3.756, 7.684], [7.334, 3.792, 10.41], [2.999, 10.401, 10.983], [0.828, 6.643, 11.927], [4.164, 3.02, 8.508], [9.836, 6.311, 11.397], [6.958, 2.886, 15.745], [4.05, 3.232, 5.36], [1.932, 6.081, 9.663], [5.555, 2.891, 5.945], [9.763, 0.31, 15.568], [9.461, 0.794, 8.791], [3.743, 1.508, 8.916], [9.966, 0.881, 7.261], [5.073, 9.194, 9.87], [0.534, 10.145, 6.949], [2.902, 4.169, 6.093], [2.411, 9.718, 8.688], [6.088, 6.07, 10.027], [6.595, 4.036, 5.433], [4.556, 1.874, 12.924], [0.008, 2.388, 6.985], [6.288, 0.389, 13.927], [8.204, 9.839, 12.69], [2.905, 5.106, 12.046], [3.261, 7.697, 11.301], [0.559, 6.25, 8.799], [9.084, 4.483, 6.031], [5.491, 0.659, 12.466], [1.488, 8.949, 7.602], [4.696, 3.801, 9.864], [8.576, 0.774, 6.451], [6.12, 1.372, 5.77], [6.996, 5.216, 7.732], [7.029, 0.372, 6.706], [2.301, 6.342, 11.25], [2.605, 8.134, 6.717], [6.599, 0.377, 8.33], [6.583, 7.89, 6.259], [2.678, 2.698, 16.929], [3.66, 9.582, 18.955], [7.262, 5.96, 22.739], [2.343, 0.712, 20.933], [4.892, 4.309, 18.636], [3.454, 9.459, 21.215], [8.759, 4.252, 17.087], [10.12, 4.21, 20.735], [2.996, 2.672, 14.966], [4.682, 7.966, 15.242], [9.156, 0.539, 17.143], [10.215, 4.355, 18.561], [4.82, 2.462, 22.704], [2.41, 9.775, 16.89], [0.868, 0.708, 22.32], [4.873, 0.712, 20.739], [10.069, 2.461, 22.695], [3.457, 2.461, 21.224], [8.704, 5.959, 21.212], [10.067, 5.964, 22.691], [7.264, 9.455, 22.74], [6.14, 5.847, 18.126], [2.011, 2.46, 22.747], [6.119, 0.706, 22.324], [4.871, 4.209, 20.74], [8.942, 9.457, 19.112], [3.963, 4.183, 16.976], [7.59, 4.207, 20.932], [4.834, 7.687, 18.532], [6.117, 7.706, 22.318], [6.182, 9.28, 18.925], [6.118, 4.208, 22.325], [8.706, 2.458, 21.217], [3.812, 6.013, 19.176], [0.913, 9.149, 18.271], [2.34, 4.21, 20.934], [8.817, 5.97, 19.067], [8.876, 7.694, 17.101], [10.118, 7.708, 20.728], [7.59, 0.708, 20.93], [9.206, 4.922, 12.003], [6.509, 8.242, 14.11], [7.702, 2.294, 17.398], [0.865, 4.209, 22.323], [7.589, 9.359, 17.519], [3.454, 5.961, 21.218], [2.01, 5.962, 22.741], [10.122, 0.713, 20.733], [7.653, 5.637, 15.001], [4.868, 7.707, 20.734], [7.263, 2.456, 22.744], [4.999, 0.723, 18.598], [9.259, 2.37, 19.014], [0.965, 3.537, 17.346], [10.451, 0.5, 18.709], [0.832, 6.018, 18.44], [0.666, 10.038, 15.672], [4.59, 6.198, 14.405], [3.7, 2.441, 19.04], [0.865, 7.709, 22.315], [6.253, 2.683, 18.66], [2.337, 7.71, 20.923], [4.82, 9.457, 22.69], [8.704, 9.458, 21.21], [7.728, 6.045, 16.938], [3.547, 7.92, 16.968], [7.588, 7.709, 20.922], [2.012, 9.456, 22.74], [10.239, 7.56, 18.655], [10.069, 9.46, 22.685], [4.818, 5.962, 22.695], [6.186, 7.954, 16.731], [3.986, 4.113, 13.508], [3.898, 0.832, 16.852], [8.53, 3.581, 14.636], [6.579, 0.577, 17.25], [6.431, 6.216, 13.574], [7.896, 2.862, 12.828], [5.729, 4.801, 12.269], [4.084, 1.012, 14.753], [1.578, 1.018, 17.783]]}, "notes_on_the_results": {"known_limit": "Where our DFT code holds a lanthanide's 4f shell in the core, it uses pslibrary's PAW files with an added f projector. That projector was set by agreement with VASP, so a repeat in VASP isn't wholly independent. "}, "run_times": ["melt and quench of 2 cells with the learned potential PET-MAD, 64 runs (153 atoms): 1,889 to 3,567 s each on 4 vCPUs (AMD EPYC, Intel Xeon).", "r²SCAN relaxation in our DFT code, 128 runs (153 atoms): 100 to 646 s each on 16 vCPUs (AMD EPYC, Intel Xeon).", "HSE06 single point in our DFT code, 4 runs (153 atoms): 414 to 759 s each on 16 vCPUs (AMD EPYC)."]}